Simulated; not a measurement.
{"formula": "LiCr5S8", "space_group": "Cm", "property": "refractive index and optical absorption", "method": {"name": "r²SCAN by independent particles, moved to HSE06's gap, without excitons, local fields, phonons or spin–orbit coupling", "program": "dft", "known_error": "We have no test on magnets, and in our tests on 54 other crystals with direct gaps over 1.2 eV, it missed the refractive index measured below the gap by 3% on average."}, "notes": ["In a magnet one shift for all transitions is crude, and those within an ion's own shell, which colour many such crystals, are missing.", "HSE06 can open a false gap in a magnetic chalcogenide, pnictide or intermetallic compound of V, Cr, Fe, Co or Ni that is really a metal, or make a real gap far too wide: in one of our tests three times the measured one.", "The onsets share the error of HSE06's gap. In our tests on 44 magnetic insulators of 3d metals, HSE06 missed the measured gap, mostly an edge of absorption, by 0.7 eV on average, and was usually too wide.", "The remaining notes are on the crystal's structure and ground state.", "r²SCAN can choose the wrong magnetic order, or give one to a crystal that really has none."], "caution": "The crystal's structure or ground state is in some doubt; see the notes after the results.", "values": {"refractive_index_at_long_wavelengths": 2.82, "electronic_permittivity": 7.97, "refractive_index_at_589_nm": 3.31, "refractive_index_at_589_nm_by_polarisation": {"at 36° from c": 3.2, "at 52° from a": 3.31, "along b": 3.41}, "birefringence_at_long_wavelengths": 0.136, "birefringence_at_589_nm": 0.216, "abbe_number": null, "onset_of_direct_absorption_at_1_per_μm_eV": 2.25, "onset_above_band_gap_eV": 0.17, "onset_of_direct_absorption_at_10_per_μm_eV": 2.53, "direct_absorption_at_589_nm_per_μm": 0, "efficiency_of_an_ideal_solar_cell_0.5_μm_thick_by_direct_absorption_percent": 15.7}, "structure": {"cell": {"a": 18.013, "b": 3.463, "c": 8.745, "beta": 105.28}, "sites": [["Li", "2a", 0, 0, 0], ["Cr", "2a", 0.0471, 0, 0.3519], ["Cr", "2a", 0.0928, 0, 0.7001], ["Cr", "2a", 0.3879, 0, 0.3666], ["Cr", "2a", 0.6844, 0, 0.0333], ["Cr", "2a", 0.7291, 0, 0.3885], ["S", "2a", 0.1475, 0, 0.2089], ["S", "2a", 0.2154, 0, 0.8795], ["S", "2a", 0.3022, 0, 0.5335], ["S", "2a", 0.4748, 0, 0.1941], ["S", "2a", 0.5593, 0, 0.8552], ["S", "2a", 0.6267, 0, 0.5266], ["S", "2a", 0.8115, 0, 0.2173], ["S", "2a", 0.9637, 0, 0.5193]], "relaxed_in": "r²SCAN", "starting_structure": "a calculated one from the Alexandria database"}, "ground_state": {"method": "r²SCAN", "program": "dft", "energy_above_hull_meV_per_atom": 32, "magnetic_order": "antiferromagnetic"}, "notes_on_the_results": {"notes": ["Every transition is moved up by 0.85 eV, which makes the least direct gap 2.25 eV, as in HSE06. The band gap in HSE06 is 2.08 eV, and without phonons nothing is absorbed between the two.", "The transition across r²SCAN's least direct gap is weak: its Kane energy 2|p|²/m is 0.06 eV, as a mean over polarisations. The first transition at that point whose mean Kane energy is 1 eV or more lies 1.48 eV higher.", "Some polarisation reaches 1 per μm at 2.25 eV, and at 2.36 eV all of them do, a spread of 0.11 eV. The first polarisation lies along b and the last along c, 90° apart.", "Up to 9 eV, the mean ε₂, smoothed by 0.1 eV, has a peak of 8.7 at 4.5 eV.", "The mean index rises by 0.8239 from 656 to 486 nm, for an Abbe number of 2.8, which doesn't count, since the crystal absorbs at or near those wavelengths.", "Sunlight (AM1.5G) offers 12.9 mA/cm² above the band gap of 2.08 eV, of which a film 500 nm thick on a mirror, with no reflection at its front, absorbs 9.6 by direct transitions. With only the radiative loss of a perfect absorber with that gap, a film's efficiency would be 15.7%.", "The remaining notes are on the crystal's structure and ground state.", "An estimate puts this formula's other structure higher. It rests on a stored DFT result in the DFT code's r²SCAN.", "Without a U, the gap in r²SCAN of a compound with moments on an open d shell can be several times too narrow."]}, "run_times": {"this_property": ["HSE06 single point with band energies (28 atoms, 12 k-points, bands at 7 k-points, spin-polarised): 3.2 min on 16 vCPUs (Intel Xeon).", "r²SCAN single point with independent-particle optics (28 atoms, 96 k-points, 48-point k-mesh for the optics, 274 bands, k·p interpolation between the k-points, spin-polarised): 7.0 min on 16 vCPUs (Intel Xeon).", "r²SCAN single point with independent-particle optics (28 atoms, 96 k-points, 1 k-point for the optics, 89 empty bands, spin-polarised): 1.9 min on 16 vCPUs (AMD EPYC).", "Together these used 3.2 vCPU-hours."]}}